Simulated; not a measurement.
{"material": "amorphous SiO₂/largely crystalline HfO₂ with an oxide layer of 50% Ga and 50% Gd", "family": "dipole layers between amorphous silica and largely crystalline hafnia", "design": {"dopant": "Ga", "codopant": "Gd", "share": 50}, "added_cations_1e14_per_cm2": {"Ga": 3.63, "Gd": 3.63}, "method": "Learned potentials made this structure. NEP89 quenched the two films, and PET-MAD relaxed them, and then, with every mass set to 25 u, melted the middle of the stack at 5000 K, held it at 3200 K for 4.5 ps, cooled it to 1400 K in 9 ps and then to 100 K, and relaxed it. r²SCAN in VASP at 420 eV (PAW, Γ point, dipole correction) then relaxed it for up to 12 steps, towards 0.12 eV/Å. Atoms tagged 0 stayed where the potentials put them, and those tagged 2 moved as one body. A threshold shift is the vacuum step of a blank, which is the same stack with a layer of HfO₂, less this stack's. The learned potential is poor for open 4f shells, so it melted Y in place of Gd, and only the DFT relaxation tells the two apart. There Gd is trivalent, with its 4f electrons held in the core, so their levels are left out of the gap. Our DFT code has no PAW file of Eu, Gd or Yb with 4f in the core, so VASP calculated these cells. The undoped ones are our DFT code's.", "check_against_measurements": "This method missed its check: for six elements, differences between mean shifts were 0.32 V off, where 0.25 was allowed and predicting no change gives 0.44. That supports a large change's direction, and not its size. The other quantities are unchecked. No measured shift was compared for Ga. Measured with Gd alone, in other stacks: about −0.35 V from a cap of unknown dose, though +0.11 V without the gate's silicon overlayer (Caraveo-Frescas et al., Applied Physics Letters, 2012).", "limits": "There is no silicon channel, gate metal or fixed charge, and the layer was put at the interface by hand. The potentials have no explicit long-range electrostatics. PET-MAD's energies favour large dipoles more than r²SCAN's do, so it probably exaggerates differences between layers. The slab's free faces can set its gap. The melt's height is fixed by an assumed volume for each oxide, which the added thickness mostly repeats.", "note": "This is one small glass. Its step scatters from glass to glass by 0.6 to 1.2 V, depending on the layer, so only the mean of many is a prediction. A state's shares are of its weight inside VASP's PAW spheres, and another division would give other shares.", "zero_of_the_shifts": "The blank only adds HfO₂ to HfO₂, which should shift nothing, yet its vacuum step lies 0.26 ± 0.05 V from that of the stack with no layer, for an unknown cause. So the zero of these shifts is unsure by about that much, and those from the blank were mostly more negative than the measured ones. This layer's mean shift is negative from the blank and positive from the stack with no layer, so the calculation doesn't show which way it moves a threshold.", "threshold_shift_of_all_cells_V": {"mean": -0.247, "standard_error": 0.072, "cells": 127, "mean_from_the_stack_with_no_layer": 0.017}, "r2SCAN": {"vacuum_step_hafnia_less_silica_eV": -1.793, "slab_gap_eV": 4.248, "highest_filled_state_shares": {"O": 0.85, "Si": 0.0, "Hf": 0.0, "Ga": 0.03, "Gd": 0.12}, "lowest_empty_state_shares": {"O": 0.14, "Si": 0.0, "Hf": 0.86, "Ga": 0.0, "Gd": 0.0}, "threshold_shift_V": 0.2, "largest_force_left_eV_per_angstrom": 0.107, "dopants": {"Ga": {"effective_coordination_number": 4.52, "oxygen_bond_angstrom": 1.9, "share_of_its_oxygens_on_Si": 0.16, "share_of_its_oxygens_on_Hf": 0.84}, "Gd": {"effective_coordination_number": 4.61, "oxygen_bond_angstrom": 2.261, "share_of_its_oxygens_on_Si": 0.12, "share_of_its_oxygens_on_Hf": 0.76}}, "Si_O_Si_bridges": 44, "oxygens_on_one_Si": 8, "O_O_bonds": 0}, "structure_from_the_learned_potentials": {"cell_angstrom": [10.5, 10.5, 29.0], "elements": "O O O Si O O Si O O Si Si Si O O Si Si O Si O Si O Si Si Si O O Si O Si O O O Si Si O O Si O O Si O O Si O O O O O O O O O O Si O Si Si O O Si O O O O O O O O Si O O O O O O O Hf Hf Hf Hf Hf Hf O Hf O Hf O O O O Hf O Hf O O O Hf O O Hf O O O O O O Hf Hf O O O O Hf Hf O O O O O O O O O O Hf O O O O O Hf Hf Hf Hf O Hf O Hf O O O O O Hf O O Ga Ga Ga O O Gd Gd O O O O Gd O O O O Gd Ga", "tags": "10010000100000111011110111110010001010000100001011110011000110000111010121122221211111121222112222112211111121212121211121222121221122221212122111111111111111111111", "positions_angstrom": [[1.737, 2.573, 14.801], [1.394, 6.51, 7.457], [8.62, 4.161, 5.2], [0.644, 5.68, 12.289], [8.257, 10.079, 8.74], [5.277, 7.773, 5.672], [3.845, 8.242, 6.24], [9.301, 0.424, 6.638], [5.251, 8.299, 10.156], [4.896, 7.31, 8.95], [1.675, 0.043, 8.826], [8.517, 4.153, 8.328], [9.757, 8.275, 7.371], [2.667, 0.768, 7.789], [8.393, 10.416, 10.359], [7.027, 2.545, 11.044], [5.68, 2.106, 11.887], [6.628, 7.547, 6.526], [4.156, 6.039, 9.73], [2.466, 0.009, 11.942], [4.02, 2.085, 9.894], [6.504, 8.364, 11.183], [4.367, 3.67, 6.243], [4.306, 8.031, 13.039], [9.614, 9.856, 11.225], [0.498, 6.536, 13.728], [8.986, 6.439, 10.305], [1.203, 10.492, 12.992], [2.022, 5.938, 6.075], [6.277, 7.185, 8.092], [7.043, 9.864, 11.093], [3.202, 4.806, 6.108], [3.911, 0.792, 6.778], [8.727, 9.536, 7.289], [6.498, 2.78, 9.519], [3.847, 7.892, 7.844], [9.572, 6.473, 14.556], [3.892, 2.138, 5.82], [4.679, 3.568, 7.832], [0.535, 7.675, 8.178], [0.061, 2.708, 6.369], [0.735, 4.126, 12.668], [7.195, 4.681, 5.87], [7.486, 8.92, 6.458], [1.434, 8.998, 8.422], [0.747, 5.16, 5.358], [9.706, 6.028, 11.671], [3.81, 9.864, 5.997], [10.219, 7.097, 9.47], [8.228, 1.473, 10.864], [5.9, 8.242, 12.686], [5.185, 2.146, 17.819], [7.202, 4.192, 7.408], [10.064, 4.243, 6.02], [7.7, 7.354, 10.728], [3.482, 5.634, 11.185], [5.148, 2.332, 8.76], [7.341, 6.294, 5.809], [0.371, 0.977, 8.624], [4.148, 2.474, 11.464], [2.117, 0.011, 10.376], [2.702, 7.331, 5.485], [9.688, 4.899, 7.471], [8.979, 2.593, 8.445], [5.714, 4.137, 5.392], [1.871, 5.959, 11.257], [3.782, 4.068, 11.566], [8.389, 5.097, 9.614], [9.943, 1.676, 7.493], [4.041, 6.583, 12.352], [5.21, 1.019, 7.774], [3.427, 9.26, 12.36], [10.062, 0.843, 23.8], [3.019, 9.677, 20.099], [3.191, 1.451, 12.293], [1.312, 3.236, 21.784], [3.065, 4.653, 22.265], [1.312, 1.99, 23.372], [8.318, 7.235, 23.375], [10.061, 5.35, 17.85], [6.564, 4.654, 22.265], [6.533, 0.622, 18.459], [3.227, 4.598, 16.548], [8.194, 8.397, 19.687], [6.682, 6.11, 16.79], [3.036, 0.351, 18.246], [6.257, 8.88, 16.091], [8.324, 8.484, 21.792], [10.063, 4.368, 20.081], [1.314, 5.764, 21.985], [10.065, 9.899, 22.278], [1.316, 8.485, 21.792], [1.32, 2.977, 19.759], [10.041, 9.228, 20.075], [10.068, 8.532, 23.754], [3.064, 8.533, 23.748], [8.314, 1.988, 23.37], [3.062, 3.286, 23.74], [8.674, 6.842, 18.508], [8.414, 2.969, 19.624], [10.063, 3.284, 23.745], [4.813, 0.515, 21.981], [8.175, 9.4, 17.886], [8.19, 1.613, 17.982], [10.229, 1.806, 19.531], [4.865, 9.921, 18.361], [4.721, 8.315, 19.612], [3.001, 5.733, 18.444], [4.815, 5.768, 21.977], [3.121, 7.113, 20.004], [6.561, 3.285, 23.736], [3.075, 4.412, 20.133], [3.062, 9.902, 22.274], [7.776, 7.748, 16.458], [3.068, 6.091, 23.793], [6.408, 7.204, 19.594], [8.316, 0.511, 21.986], [0.034, 4.024, 16.224], [1.053, 6.735, 18.491], [3.106, 1.923, 19.597], [3.063, 0.845, 23.796], [6.714, 4.389, 20.167], [1.311, 0.513, 21.987], [4.811, 3.241, 21.782], [6.563, 9.902, 22.273], [6.652, 9.718, 20.116], [6.565, 6.091, 23.792], [1.388, 4.278, 18.244], [8.319, 3.236, 21.784], [8.316, 5.764, 21.981], [10.465, 3.38, 14.29], [4.881, 3.177, 19.652], [4.812, 1.991, 23.366], [4.817, 7.237, 23.371], [10.064, 6.089, 23.797], [10.065, 4.651, 22.27], [8.579, 7.776, 14.465], [1.315, 7.236, 23.376], [6.556, 1.889, 19.985], [6.566, 8.533, 23.745], [4.979, 4.874, 18.49], [4.815, 8.49, 21.789], [6.561, 0.844, 23.794], [1.402, 8.352, 19.662], [8.962, 4.964, 14.197], [3.44, 10.17, 16.306], [4.46, 8.593, 16.217], [1.83, 3.388, 16.523], [6.879, 5.633, 18.678], [1.67, 1.656, 17.306], [7.582, 3.823, 11.825], [1.867, 0.444, 15.094], [5.381, 4.166, 16.378], [1.375, 9.683, 18.156], [9.727, 6.538, 16.195], [8.272, 4.319, 18.121], [9.009, 2.143, 13.78], [10.018, 0.398, 17.677], [4.013, 7.483, 17.697], [10.293, 0.046, 15.477], [3.952, 7.938, 14.589], [6.298, 3.526, 14.681], [9.504, 10.401, 13.336], [7.66, 3.64, 13.606]]}, "structure_after_r2SCAN": {"cell_angstrom": [10.5, 10.5, 29.0], "elements": "O O O Si O O Si O O Si Si Si O O Si Si O Si O Si O Si Si Si O O Si O Si O O O Si Si O O Si O O Si O O Si O O O O O O O O O O Si O Si Si O O Si O O O O O O O O Si O O O O O O O Hf Hf Hf Hf Hf Hf O Hf O Hf O O O O Hf O Hf O O O Hf O O Hf O O O O O O Hf Hf O O O O Hf Hf O O O O O O O O O O Hf O O O O O Hf Hf Hf Hf O Hf O Hf O O O O O Hf O O Ga Ga Ga O O Gd Gd O O O O Gd O O O O Gd Ga", "tags": "10010000100000111011110111110010001010000100001011110011000110000111010121122221211111121222112222112211111121212121211121222121221122221212122111111111111111111111", "positions_angstrom": [[2.219, 2.294, 14.779], [1.394, 6.51, 7.457], [8.62, 4.161, 5.2], [0.841, 5.53, 12.177], [8.257, 10.079, 8.74], [5.277, 7.773, 5.672], [3.845, 8.242, 6.24], [9.301, 0.424, 6.638], [5.32, 8.259, 10.172], [4.896, 7.31, 8.95], [1.675, 0.043, 8.826], [8.517, 4.153, 8.328], [9.757, 8.275, 7.371], [2.667, 0.768, 7.789], [8.445, 10.386, 10.368], [7.104, 2.525, 11.025], [5.771, 2.088, 11.881], [6.628, 7.547, 6.526], [4.264, 6.004, 9.726], [2.634, -0.033, 11.874], [4.041, 2.086, 9.906], [6.603, 8.306, 11.174], [4.367, 3.67, 6.243], [4.428, 8.018, 12.999], [9.685, 9.838, 11.226], [0.858, 6.419, 13.587], [9.075, 6.37, 10.333], [1.438, 10.317, 12.969], [2.022, 5.938, 6.075], [6.277, 7.185, 8.092], [7.101, 9.814, 11.089], [3.202, 4.806, 6.108], [3.911, 0.792, 6.778], [8.727, 9.536, 7.289], [6.505, 2.79, 9.525], [3.847, 7.892, 7.844], [10.032, 6.296, 14.541], [3.892, 2.138, 5.82], [4.679, 3.568, 7.832], [0.535, 7.675, 8.178], [0.061, 2.708, 6.369], [1.059, 3.993, 12.61], [7.195, 4.681, 5.87], [7.486, 8.92, 6.458], [1.434, 8.998, 8.422], [0.747, 5.16, 5.358], [9.859, 5.84, 11.637], [3.81, 9.864, 5.997], [10.261, 7.084, 9.486], [8.277, 1.444, 10.815], [6.03, 8.1, 12.68], [5.915, 2.003, 17.824], [7.202, 4.192, 7.408], [10.064, 4.243, 6.02], [7.821, 7.305, 10.788], [3.597, 5.597, 11.168], [5.148, 2.332, 8.76], [7.341, 6.294, 5.809], [0.371, 0.977, 8.624], [4.246, 2.462, 11.47], [2.18, 0.001, 10.349], [2.702, 7.331, 5.485], [9.688, 4.899, 7.471], [8.979, 2.593, 8.445], [5.714, 4.137, 5.392], [1.986, 5.851, 11.083], [3.945, 4.061, 11.601], [8.399, 5.084, 9.617], [9.943, 1.676, 7.493], [4.031, 6.569, 12.386], [5.21, 1.019, 7.774], [3.655, 9.259, 12.239], [10.807, 0.676, 23.737], [3.754, 9.509, 20.058], [3.3, 1.415, 12.28], [2.058, 3.069, 21.721], [3.81, 4.486, 22.202], [2.058, 1.823, 23.309], [9.064, 7.068, 23.312], [10.76, 5.217, 17.798], [7.31, 4.487, 22.202], [7.243, 0.48, 18.482], [3.91, 4.39, 16.489], [8.899, 8.222, 19.643], [7.362, 5.92, 16.77], [3.767, 0.231, 18.222], [6.804, 8.631, 15.92], [9.069, 8.317, 21.73], [10.803, 4.213, 20.039], [2.06, 5.596, 21.922], [10.811, 9.732, 22.215], [2.061, 8.318, 21.729], [2.047, 2.824, 19.684], [10.765, 9.081, 19.948], [10.814, 8.364, 23.692], [3.809, 8.366, 23.685], [9.059, 1.821, 23.307], [3.808, 3.119, 23.677], [9.393, 6.64, 18.55], [9.15, 2.808, 19.588], [10.808, 3.117, 23.682], [5.559, 0.348, 21.918], [8.756, 9.195, 17.834], [8.908, 1.426, 18.005], [10.94, 1.664, 19.55], [5.595, 9.771, 18.33], [5.419, 8.155, 19.551], [3.696, 5.559, 18.38], [5.561, 5.6, 21.914], [3.844, 6.941, 19.934], [7.307, 3.117, 23.673], [3.766, 4.257, 20.079], [3.807, 9.734, 22.211], [8.336, 7.61, 16.425], [3.814, 5.923, 23.73], [7.106, 7.081, 19.499], [9.061, 0.344, 21.923], [0.731, 3.97, 16.137], [1.758, 6.585, 18.429], [3.852, 1.78, 19.586], [3.809, 0.678, 23.733], [7.449, 4.247, 20.117], [2.057, 0.346, 21.924], [5.557, 3.074, 21.719], [7.309, 9.735, 22.211], [7.396, 9.572, 20.096], [7.311, 5.924, 23.73], [2.08, 4.133, 18.179], [9.065, 3.069, 21.721], [9.062, 5.597, 21.918], [11.001, 3.191, 14.274], [5.592, 3.03, 19.619], [5.558, 1.824, 23.303], [5.562, 7.07, 23.309], [10.81, 5.922, 23.735], [10.811, 4.484, 22.207], [9.049, 7.614, 14.449], [2.061, 7.069, 23.313], [7.274, 1.756, 19.981], [7.312, 8.366, 23.682], [5.656, 4.736, 18.484], [5.56, 8.322, 21.726], [7.307, 0.677, 23.731], [2.146, 8.18, 19.598], [9.445, 4.768, 14.236], [4.171, 10.201, 16.3], [5.004, 8.514, 16.148], [2.476, 3.2, 16.45], [7.599, 5.465, 18.637], [2.325, 1.53, 17.384], [7.762, 3.751, 11.818], [2.437, 0.113, 15.022], [6.08, 3.937, 16.349], [2.175, 9.483, 18.087], [10.284, 6.41, 16.161], [9.012, 4.133, 18.071], [9.531, 1.976, 13.745], [10.716, 0.134, 17.755], [4.646, 7.36, 17.626], [10.865, -0.21, 15.546], [4.073, 8.165, 14.562], [6.903, 3.118, 14.662], [9.816, 10.198, 13.403], [8.197, 3.418, 13.527]]}, "run_times": ["melt and quench of 2 cells with the learned potential PET-MAD, 64 runs (164 atoms): 2,057 to 6,006 s each on 4 vCPUs (AMD EPYC, Intel Xeon).", "r²SCAN relaxation in VASP, 128 runs (164 atoms): 803 to 10,857 s each on 16 vCPUs (AMD EPYC, Intel Xeon).", "HSE06 single point in VASP, 4 runs (164 atoms): 1,574 to 2,315 s each on 16 vCPUs (AMD EPYC, Intel Xeon)."]}